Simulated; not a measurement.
{"formula": "Cs2Cd2AsP", "space_group": "P4mm", "property": "orbital make-up of the electronic states", "method": {"name": "r²SCAN+rVV10, with Löwdin's projections of the states", "program": "our DFT code", "known_error": "In our tests on 61 crystals, our DFT code and VASP agreed within 0.05 eV on a centre and 1 point on a share nine times in ten, but another choice of orbitals often changes a share by 10 to 60% of itself, and typically moves a centre by 0.1 eV, or by 0.3 for an early metal's d and 0.7 for a metal's p."}, "notes": ["Our DFT code projects the states on free atoms' orbitals, made orthogonal by Löwdin's method, and our own script averages over energy, so counts and shares are approximate.", "A shell's centre is the mean energy of the middle 80% of its filled states, over all its element's atoms, and its marks are the means around their 10% and 90% points. Its count includes its share of the bonds, so a formally empty shell has one too.", "In our tests against measurement (in arXiv:1505.05245 and arXiv:2007.11150), r²SCAN put the d states of Zn and Cd 1.6 to 3.2 eV too high.", "Energies are from the valence-band top, and states are counted down to −17 eV. A shell may have gaps between its marks, so its centre is a mean and needn't be a level. Weight in a distant band can pull a mark far out, and the centre too.", "The shares of the highest filled and the lowest empty state are means over any states that are degenerate with them. Those within 0.3 eV can differ, since a flatter band nearby can outweigh that state.", "The empty d shell of Cs isn't projected on, so the other atoms' shares take in part of that weight.", "These states are calculated without spin–orbit coupling, which would split Cs 5p."], "caution": "Some of these results are doubtful; see the notes after them.", "structure": {"cell": {"a": 4.581, "c": 8.558}, "sites": [["Cs", "1a", 0, 0, 0], ["Cs", "1b", 0.5, 0.5, 0.2891], ["Cd", "2c", 0.5, 0, 0.6503], ["As", "1a", 0, 0, 0.4641], ["P", "1b", 0.5, 0.5, 0.8257]], "relaxed_in": "r²SCAN+rVV10", "starting_structure": "a calculated one from the Open Quantum Materials Database"}, "values": {"filled_shells": {"Cs 5p": {"electrons_per_atom": 5.9, "centre_eV": -9.74, "lower_mark_eV": -10.4, "upper_mark_eV": -9.1}, "Cd 4d": {"electrons_per_atom": 10.0, "centre_eV": -8.66, "lower_mark_eV": -9.3, "upper_mark_eV": -8.2}, "As 4s": {"electrons_per_atom": 1.8, "centre_eV": -10.13, "lower_mark_eV": -11.2, "upper_mark_eV": -6.4}, "As 4p": {"electrons_per_atom": 4.7, "centre_eV": -1.82, "lower_mark_eV": -4.7, "upper_mark_eV": -0.6}, "P 3p": {"electrons_per_atom": 4.7, "centre_eV": -1.89, "lower_mark_eV": -4.7, "upper_mark_eV": -0.6}}, "shares_within_0.3_eV_of_the_valence_band_top_percent": {"As 4p": 50, "P 3p": 40, "Cd 4d": 3, "the rest": 6}, "shares_within_0.3_eV_of_the_conduction_band_bottom_percent": {"As 4p": 2, "P 3p": 1, "the rest": 97}, "shares_of_the_highest_filled_state_percent": {"As 4p": 52, "P 3p": 42, "Cd 4d": 4, "the rest": 3}, "shares_of_the_lowest_empty_state_percent": {"Cd 4d": 1, "the rest": 99}}, "ground_state": {"method": "r²SCAN+rVV10", "program": "our DFT code", "energy_above_hull_meV_per_atom": 2, "magnetic_order": "none"}, "notes_on_the_results": {"notes": ["The highest energy at which Cs 5p holds most of the states is −9.25 eV, and the next band begins 0.05 eV above that.", "The rest of the states lies in shells that aren't named, such as most elements' outer s, or in no orbital, as between the atoms. At the conduction-band bottom it is so large that the named shells are a poor description. Most metals' empty p shells aren't projected on, so their neighbours' counts and shares take in part of that weight.", "The remaining notes are on the crystal's structure and ground state.", "The crystal's strongest bonds, judged by their lengths, formed layers before its relaxation, and now form a three-dimensional network.", "At its size, the gap in r²SCAN+rVV10 is typically 20 to 40% too narrow, by our tests, and can be under half the real one."]}, "run_times": {"this_property": ["Our DFT code, r²SCAN+rVV10 single point with density of states (6 atoms, 196 k-points, 1,008-point k-mesh for the density of states): 18 s on 16 vCPUs (Intel Xeon)."]}}